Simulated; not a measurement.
{"formula": "Co2PdRhSe6", "space_group": "R3", "property": "magnetic ground state among collinear orders", "method": {"name": "r²SCAN", "program": "dft", "known_error": "On metals of V to Ni other than oxides and halides in our tests, it told rightly whether a magnet has a net moment or is an antiferromagnet in 82 of 96, made strong magnets' net moments 14% too large on average, and gave moments to 13 of 22 that have no magnetic order. Its competing phases and elements may have used any of our builds. Put on one zero, their energies agreed within 0.13 meV per atom in nine of ten, but about one magnetic run in fifty ended in another state."}, "notes": ["The moments are spins alone, and a site's is that within a sphere whose radius is about 0.4 of its atom's shortest bond.", "A label such as Co1 counts that element's sites, in the structure's order.", "The polarisation is averaged over about 0.1 eV.", "Moments that are too large can reverse the polarisation's sign, as they do in iron.", "In our tests r²SCAN made most magnetic metals' net moments too large, a few by over half. A weak moment can be several times too large, and even a large one may not be real.", "Without a U, r²SCAN can turn an insulating sulfide or selenide with moments into a metal, as r²SCAN did GaV₄S₈ in our tests, though most such metals had no gap in HSE06 either."], "caution": "Some of these results are doubtful; see the notes after them.", "structure": {"cell": {"a": 6.219, "c": 16.329}, "sites": [["Co", "3a", 0, 0, 0], ["Co", "3a", 0, 0, 0.498], ["Pd", "3a", 0, 0, 0.1971], ["Rh", "3a", 0, 0, 0.6972], ["Se", "9b", 0.0196, 0.651, 0.7609], ["Se", "9b", 0.0219, 0.3766, 0.2628]], "relaxed_in": "r²SCAN", "starting_structure": "a calculated one from the Alexandria database"}, "values": {"magnetic_order": "ferromagnetic", "kind_of_order_is_decided_in_this_method": true, "net_moment_μB_per_formula_unit": 1.07, "magnetisation_T": 0.068, "site_moments_μB": {"Co1": 0.69, "Co2": 0.8, "Pd": 0.04, "Se1": -0.04, "Se2": -0.05}, "spin_polarisation_at_fermi_level_percent": 71, "list_of_orders": [{"order": "parallel spins", "energy_meV_per_magnetic_atom": 0}, {"order": "spins opposed in 1/3 of the Co1–Co2 pairs at 4.49 Å and 1/3 at 4.52 Å", "energy_meV_per_magnetic_atom": 27}, {"order": "spins opposed in none of the Co1–Co2 pairs at 4.49 Å and all at 4.52 Å", "energy_meV_per_magnetic_atom": 44}, {"order": "spins opposed in 1/3 of the Co1–Co2 pairs at 4.49 Å and 2/3 at 4.52 Å (0.4 to 0.8 μB on Co)", "energy_meV_per_magnetic_atom": 51}]}, "ground_state": {"method": "r²SCAN", "program": "dft", "energy_above_hull_meV_per_atom": 73}, "notes_on_the_results": {"notes": ["By their coarse meshes of k-points, the list's energies can be several meV off.", "This is the lowest state found from 14 collinear starts. The list's distances and energies, per Co, are from rougher runs with fewer k-points, on the structure relaxed from parallel spins. With the two compared states relaxed and with the full k-points, the best other state lies 23 meV per Co higher. The list leaves out further states, from +52 up."]}}